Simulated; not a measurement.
{"formula": "La6MgZn", "space_group": "I4/mmm", "property": "magnetic moments under pressure", "method": {"name": "r²SCAN, from cells of slightly less and more volume with the shape and atoms relaxed, at 0 K", "program": "dft", "known_error": "In our tests of r²SCAN on three strongly magnetic metals, the net moment's fall with pressure was within 12% of the measured one in two of them, but three times too small in YFe₂, and in 29 crystals whose d ln m/d ln V was 1 or more, another meta-GGA found no magnetic order in half, and typically differed by a factor of two in the rest."}, "notes": ["The remaining notes are on the crystal's structure and ground state.", "r²SCAN can give a metal moments that are too large, or that the real one lacks, and can choose the wrong order."], "values": {"log_moment_slope_with_log_volume": 1.37, "hydrostatic_bulk_modulus_GPa": 30.5}, "structure": {"cell": {"a": 5.504, "c": 17.832}, "sites": [["La", "4e", 0, 0, 0.2491], ["La", "8g", 0, 0.5, 0.1053], ["Mg", "2a", 0, 0, 0], ["Zn", "2b", 0, 0, 0.5]], "relaxed_in": "r²SCAN", "starting_structure": "a calculated one from the Alexandria database"}, "ground_state": {"method": "r²SCAN", "program": "dft", "energy_above_hull_meV_per_atom": 20, "magnetic_order": "antiferromagnetic"}, "notes_on_the_results": {"notes": ["With 2% less and more volume (steps of 0.02 in ln V), and the shape and atoms relaxed, in the same magnetic order, the pressure changes by +0.63 and −0.59 GPa, which is a bulk modulus of 30.5 GPa. Each 1% of volume changes a by 0.34% and c by 0.32%.", "The integral of the spin density's size, which is 0.54 μB per atom, changes by −2.86% when squeezed and by +2.62% when stretched, so d ln m/d ln V is 1.37."]}, "run_times": {"this_property": ["r²SCAN relaxation in a fixed cell, 7 runs (16 atoms, 243 k-points, spin-polarised): from 27 s (1 step) to 82 s (3 steps) on 16 vCPUs, summing to 5.4 min."]}}